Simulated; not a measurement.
{"series": "Al0.67Sc0.33N with n Ga on cation sites, in a cell of 48 formula units, as a film at -3% strain", "what_changes": "the number n", "about": "These values are gathered from the members' own records, and the series may have further members that aren't given here. A pair of members is compared in the methods that have both. The methods disagree on it if two put it in opposite orders, each by more than any stated margin, and it's otherwise too close to tell if one is within that margin. Signs are counted likewise. A percentage is null where the mean size is within the margin. Agreement between methods doesn't show that they're right.", "quantities": [{"quantity": "the wurtzite phase's gap, in eV", "methods_and_checks": ["DFT, from structures that the learned potential PET-MAD proposed. Each semilocal functional has its own relaxations, and any other method is a single point on those of r²SCAN+rVV10. A film is a bulk cell, strained from its own composition's stress-free wurtzite phase. The gap counts a defect's level. The nearest checks against measurements follow. The HSE06 gap, against AlScN, AlBN, AlYN and ZnMgO films: 12% off on 13 values (mark 10%); the changes are 39% off; 7 of 8 go the right way. This missed our marks."], "members": [{"member": "n = 0 (Al32Sc16N48)", "r²SCAN+rVV10": 3.96, "r²SCAN": 3.98, "PBEsol": 3.52, "LDA": 3.49, "HSE06": 4.86}, {"member": "n = 4 (Al28Sc16Ga4N48)", "r²SCAN+rVV10": 3.91, "r²SCAN": 3.93, "PBEsol": 3.48, "LDA": 3.46, "HSE06": 4.82}, {"member": "n = 8 (Al24Sc16Ga8N48)", "r²SCAN+rVV10": 3.9, "r²SCAN": 3.92, "PBEsol": 3.47, "LDA": 3.46, "HSE06": 4.79}], "agreement": {"margin": 0.03, "all methods": {"on_each_member's_sign": {"agree": 3, "disagree": 0}, "on_each_pair's_order": {"agree": 0, "disagree": 0, "too_close_to_tell": 3}}, "r²SCAN against r²SCAN+rVV10": {"on_each_member's_sign": {"agree": 3, "disagree": 0}, "on_each_pair's_order": {"agree": 2, "disagree": 0, "too_close_to_tell": 1}, "mean_difference": 0.02, "mean_absolute_difference_as_percent_of_the_mean_size": 0.5, "mean_absolute_difference_in_changes_between_members_as_percent_of_their_mean_size": 0.0}, "PBEsol against r²SCAN+rVV10": {"on_each_member's_sign": {"agree": 3, "disagree": 0}, "on_each_pair's_order": {"agree": 2, "disagree": 0, "too_close_to_tell": 1}, "mean_difference": -0.433, "mean_absolute_difference_as_percent_of_the_mean_size": 11.0, "mean_absolute_difference_in_changes_between_members_as_percent_of_their_mean_size": 16.7}, "LDA against r²SCAN+rVV10": {"on_each_member's_sign": {"agree": 3, "disagree": 0}, "on_each_pair's_order": {"agree": 0, "disagree": 0, "too_close_to_tell": 3}, "mean_difference": -0.453, "mean_absolute_difference_as_percent_of_the_mean_size": 11.6, "mean_absolute_difference_in_changes_between_members_as_percent_of_their_mean_size": 50.0}, "HSE06 against r²SCAN+rVV10": {"on_each_member's_sign": {"agree": 3, "disagree": 0}, "on_each_pair's_order": {"agree": 2, "disagree": 0, "too_close_to_tell": 1}, "mean_difference": 0.9, "mean_absolute_difference_as_percent_of_the_mean_size": 22.9, "mean_absolute_difference_in_changes_between_members_as_percent_of_their_mean_size": 33.3}}}, {"quantity": "the barrier to uniform reversal by the layered hexagonal structure, in meV per formula unit", "methods_and_checks": ["DFT, from structures that the learned potential PET-MAD proposed. Each semilocal functional has its own relaxations, and any other method is a single point on those of r²SCAN+rVV10. A film is a bulk cell, strained from its own composition's stress-free wurtzite phase. A barrier is its top over the starting state, so it leaves out the larger climb from any lower structure on the way. Barriers have no measured values. The nearest checks against measurements follow, for r²SCAN+rVV10. The steepest slope of a uniform reversal's energy against its polarisation, in stress-free cells, against alloy films' coercive fields: 4.0 times as large on 9 values (mark 50%). This missed our marks. In clamped AlScN it's 6 times. Films switch by nuclei and moving walls. That slope's relative changes, against those of coercive fields: the changes are 39% off; 12 of 14 go the right way. This met our marks."], "members": [{"member": "n = 0 (Al32Sc16N48)", "r²SCAN+rVV10": 467.8, "r²SCAN": 476.7, "PBEsol": 417.3, "LDA": 415.9, "HSE06": 462.3}, {"member": "n = 4 (Al28Sc16Ga4N48)", "r²SCAN+rVV10": 479.5, "r²SCAN": 486.0, "PBEsol": 435.2, "LDA": 436.5, "HSE06": 475.9}, {"member": "n = 8 (Al24Sc16Ga8N48)", "r²SCAN+rVV10": 494.8, "r²SCAN": 497.4, "PBEsol": 455.6, "LDA": 461.3, "HSE06": 491.8}], "agreement": {"margin": 2.0, "all methods": {"on_each_member's_sign": {"agree": 3, "disagree": 0}, "on_each_pair's_order": {"agree": 3, "disagree": 0}}, "r²SCAN against r²SCAN+rVV10": {"on_each_member's_sign": {"agree": 3, "disagree": 0}, "on_each_pair's_order": {"agree": 3, "disagree": 0}, "mean_difference": 6.0, "mean_absolute_difference_as_percent_of_the_mean_size": 1.2, "mean_absolute_difference_in_changes_between_members_as_percent_of_their_mean_size": 23.3}, "PBEsol against r²SCAN+rVV10": {"on_each_member's_sign": {"agree": 3, "disagree": 0}, "on_each_pair's_order": {"agree": 3, "disagree": 0}, "mean_difference": -44.7, "mean_absolute_difference_as_percent_of_the_mean_size": 9.3, "mean_absolute_difference_in_changes_between_members_as_percent_of_their_mean_size": 41.9}, "LDA against r²SCAN+rVV10": {"on_each_member's_sign": {"agree": 3, "disagree": 0}, "on_each_pair's_order": {"agree": 3, "disagree": 0}, "mean_difference": -42.8, "mean_absolute_difference_as_percent_of_the_mean_size": 8.9, "mean_absolute_difference_in_changes_between_members_as_percent_of_their_mean_size": 68.1}, "HSE06 against r²SCAN+rVV10": {"on_each_member's_sign": {"agree": 3, "disagree": 0}, "on_each_pair's_order": {"agree": 3, "disagree": 0}, "mean_difference": -4.03, "mean_absolute_difference_as_percent_of_the_mean_size": 0.8, "mean_absolute_difference_in_changes_between_members_as_percent_of_their_mean_size": 9.3}}}, {"quantity": "the barrier on the lowest free path found, in meV per formula unit", "methods_and_checks": ["DFT, from structures that the learned potential PET-MAD proposed. Each semilocal functional has its own relaxations, and any other method is a single point on those of r²SCAN+rVV10. A film is a bulk cell, strained from its own composition's stress-free wurtzite phase. A barrier is its top over the starting state, so it leaves out the larger climb from any lower structure on the way. On a free path the rows of atoms needn't reverse in step, so its barrier depends on the cell's size. The main method is r²SCAN+rVV10. The other methods have only the saddle that is highest in the main one. Barriers have no measured values. The nearest checks against measurements follow, for r²SCAN+rVV10. The steepest slope of a uniform reversal's energy against its polarisation, in stress-free cells, against alloy films' coercive fields: 4.0 times as large on 9 values (mark 50%). This missed our marks. In clamped AlScN it's 6 times. Films switch by nuclei and moving walls. That slope's relative changes, against those of coercive fields: the changes are 39% off; 12 of 14 go the right way. This met our marks."], "members": [{"member": "n = 0 (Al32Sc16N48)", "r²SCAN+rVV10": 68.8, "r²SCAN": 63.2, "PBEsol": 69.0, "LDA": 73.8, "HSE06": 61.2}, {"member": "n = 4 (Al28Sc16Ga4N48)", "r²SCAN+rVV10": 71.9, "r²SCAN": 66.0, "PBEsol": 71.2, "LDA": 76.1, "HSE06": 64.0}, {"member": "n = 8 (Al24Sc16Ga8N48)", "r²SCAN+rVV10": 80.2, "r²SCAN": 75.0, "PBEsol": 76.7, "LDA": 81.5, "HSE06": 73.0}], "agreement": {"margin": 2.0, "all methods": {"on_each_member's_sign": {"agree": 3, "disagree": 0}, "on_each_pair's_order": {"agree": 3, "disagree": 0}}, "r²SCAN against r²SCAN+rVV10": {"on_each_member's_sign": {"agree": 3, "disagree": 0}, "on_each_pair's_order": {"agree": 3, "disagree": 0}, "mean_difference": -5.57, "mean_absolute_difference_as_percent_of_the_mean_size": 7.6, "mean_absolute_difference_in_changes_between_members_as_percent_of_their_mean_size": 6.1}, "PBEsol against r²SCAN+rVV10": {"on_each_member's_sign": {"agree": 3, "disagree": 0}, "on_each_pair's_order": {"agree": 3, "disagree": 0}, "mean_difference": -1.33, "mean_absolute_difference_as_percent_of_the_mean_size": 2.0, "mean_absolute_difference_in_changes_between_members_as_percent_of_their_mean_size": 32.5}, "LDA against r²SCAN+rVV10": {"on_each_member's_sign": {"agree": 3, "disagree": 0}, "on_each_pair's_order": {"agree": 3, "disagree": 0}, "mean_difference": 3.5, "mean_absolute_difference_as_percent_of_the_mean_size": 4.8, "mean_absolute_difference_in_changes_between_members_as_percent_of_their_mean_size": 32.5}, "HSE06 against r²SCAN+rVV10": {"on_each_member's_sign": {"agree": 3, "disagree": 0}, "on_each_pair's_order": {"agree": 3, "disagree": 0}, "mean_difference": -7.57, "mean_absolute_difference_as_percent_of_the_mean_size": 10.3, "mean_absolute_difference_in_changes_between_members_as_percent_of_their_mean_size": 6.1}}}, {"quantity": "the polarisation that reverses by the layered hexagonal structure, in μC/cm²", "methods_and_checks": ["DFT, from structures that the learned potential PET-MAD proposed. Each semilocal functional has its own relaxations, and any other method is a single point on those of r²SCAN+rVV10. A film is a bulk cell, strained from its own composition's stress-free wurtzite phase. The nearest checks against measurements follow, for r²SCAN+rVV10. The polarisation, against the remanent one of AlScN, AlBN, AlYN, AlGdN, GaScN and ZnMgO films: 7% off on 15 values (mark 10%); the changes are 37% off; 6 of 6 go the right way. This met our marks."], "members": [{"member": "n = 0 (Al32Sc16N48)", "r²SCAN+rVV10": 129.2, "r²SCAN": 129.3, "PBEsol": 128.2, "LDA": 129.6}, {"member": "n = 4 (Al28Sc16Ga4N48)", "r²SCAN+rVV10": 129.6, "r²SCAN": 129.6, "PBEsol": 129.0, "LDA": 130.5}, {"member": "n = 8 (Al24Sc16Ga8N48)", "r²SCAN+rVV10": 130.3, "r²SCAN": 130.2, "PBEsol": 129.9, "LDA": 131.7}], "agreement": {"margin": 0.3, "all methods": {"on_each_member's_sign": {"agree": 3, "disagree": 0}, "on_each_pair's_order": {"agree": 2, "disagree": 0, "too_close_to_tell": 1}}, "r²SCAN against r²SCAN+rVV10": {"on_each_member's_sign": {"agree": 3, "disagree": 0}, "on_each_pair's_order": {"agree": 2, "disagree": 0, "too_close_to_tell": 1}, "mean_difference": 0.0, "mean_absolute_difference_as_percent_of_the_mean_size": 0.1, "mean_absolute_difference_in_changes_between_members_as_percent_of_their_mean_size": 18.2}, "PBEsol against r²SCAN+rVV10": {"on_each_member's_sign": {"agree": 3, "disagree": 0}, "on_each_pair's_order": {"agree": 3, "disagree": 0}, "mean_difference": -0.667, "mean_absolute_difference_as_percent_of_the_mean_size": 0.5, "mean_absolute_difference_in_changes_between_members_as_percent_of_their_mean_size": 54.5}, "LDA against r²SCAN+rVV10": {"on_each_member's_sign": {"agree": 3, "disagree": 0}, "on_each_pair's_order": {"agree": 3, "disagree": 0}, "mean_difference": 0.9, "mean_absolute_difference_as_percent_of_the_mean_size": 0.7, "mean_absolute_difference_in_changes_between_members_as_percent_of_their_mean_size": 90.9}}}]}